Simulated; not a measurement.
{"formula": "C8H7CuO2S", "space_group": "Pc", "property": "refractive index and optical absorption", "method": {"name": "r²SCAN+rVV10 by independent particles, moved to HSE06's gap, without excitons, local fields, phonons or spin–orbit coupling", "program": "dft", "known_error": "In our tests on 54 crystals with direct gaps over 1.2 eV, it missed the refractive index measured below the gap by 3% on average, while Abbe numbers were about a quarter too high, and absorption near the edge was often only half the measured."}, "notes": ["Local fields would lower the index and the absorption most for light polarised perpendicular to its layers. In our tests on four layered semiconductors, that index less the one within the layers was 0.2 to 0.6 too high, so a large birefringence may be half the real one, and a small one many times too small or of the wrong sign.", "The onsets share the error of HSE06's gap. In our tests on 80 compounds of Cu or Ag, HSE06 missed the measured gap by 0.35 eV on average, and was usually too narrow.", "The remaining notes are on the crystal's structure and ground state.", "r²SCAN+rVV10 puts Cu's and Ag's filled d levels too high, so such a compound's gap is typically 0.6 to 1.1 eV too narrow, and can close."], "structure": {"cell": {"a": 3.854, "b": 19.069, "c": 6.259, "beta": 125.39}, "sites": [["Cu", "2a", 0.0205, 0.0213, 0.0108], ["H", "2a", 0.0019, 0.4349, -0.0034], ["H", "2a", 0.1183, 0.2447, 0.2334], ["H", "2a", 0.2067, 0.3063, 0.9194], ["H", "2a", 0.2166, 0.1196, 0.3698], ["H", "2a", 0.3374, 0.4658, 0.3279], ["H", "2a", 0.3027, 0.1809, 0.0571], ["H", "2a", 0.7758, 0.4638, 0.1631], ["C", "2a", 0.0458, 0.438, 0.1842], ["C", "2a", 0.1104, 0.3577, 0.4913], ["C", "2a", 0.1585, 0.2829, 0.5677], ["C", "2a", 0.1601, 0.2302, 0.4137], ["C", "2a", 0.208, 0.2652, 0.8002], ["C", "2a", 0.2129, 0.1606, 0.4896], ["C", "2a", 0.2602, 0.1956, 0.8765], ["C", "2a", 0.2657, 0.1432, 0.723], ["O", "2a", 0.0763, 0.3664, 0.2674], ["O", "2a", 0.1032, 0.4057, 0.6163], ["S", "2a", 0.3613, 0.0554, 0.8407]], "relaxed_in": "r²SCAN+rVV10", "starting_structure": "a measured one from the Crystallography Open Database"}, "values": {"refractive_index_at_long_wavelengths": 1.96, "electronic_permittivity": 3.83, "refractive_index_at_589_nm": 2.06, "refractive_index_at_589_nm_by_polarisation": {"nearly perpendicular to the bc plane": 1.79, "at 3° from c": 2.06, "along b": 2.31}, "birefringence_at_long_wavelengths": 0.4, "birefringence_at_589_nm": 0.512, "abbe_number": null, "onset_of_direct_absorption_at_1_per_μm_eV": 2.62, "onset_above_band_gap_eV": 0.39, "onset_of_direct_absorption_at_10_per_μm_eV": 3.77, "direct_absorption_at_589_nm_per_μm": 0, "efficiency_of_an_ideal_solar_cell_0.5_μm_thick_by_direct_absorption_percent": 9.5}, "ground_state": {"method": "r²SCAN+rVV10", "program": "dft", "energy_above_hull_meV_per_atom": 201, "magnetic_order": "none"}, "notes_on_the_results": {"notes": ["Every transition is moved up by 0.96 eV, which makes the least direct gap 2.22 eV, as in HSE06. That is also its band gap.", "The transition across r²SCAN+rVV10's least direct gap, at Γ, is forbidden or nearly so: its Kane energy 2|p|²/m is under 0.01 eV. The first transition at that point whose mean Kane energy is 1 eV or more lies 2.02 eV higher.", "Direct absorption that is under 1 per μm, but can still matter in a thick piece, begins at the least direct gap of 2.22 eV.", "Some polarisation reaches 1 per μm at 2.58 eV, and at 2.86 eV all of them do, a spread of 0.28 eV. The first polarisation lies along b and the last at 14° from a, 90° apart.", "Up to 9 eV, the mean ε₂, smoothed, has peaks of 2.8 at 3.9 eV and 5.1 at 6.0 eV.", "The mean index rises by 0.1396 from 656 to 486 nm, for an Abbe number of 7.6, which doesn't count, since the crystal absorbs at or near those wavelengths.", "Sunlight (AM1.5G) offers 10.2 mA/cm² above the band gap of 2.22 eV, of which a film 500 nm thick on a mirror, with no reflection at its front, absorbs 5.4. With only the radiative loss of a perfect absorber with that gap, a film's efficiency would be 9.5%.", "The remaining notes are on the crystal's structure and ground state.", "Its volume ends 6% smaller than in the measured structure from which it began. The calculation leaves out thermal and zero-point expansion."]}, "run_times": {"this_property": ["HSE06 single point with band energies (38 atoms, 42 k-points, bands at 7 k-points): 53 s on 32 vCPUs (AMD EPYC).", "r²SCAN+rVV10 single point with independent-particle optics, 2 runs (38 atoms, 40 k-points): 31 s (1 k-point for the optics, 46 empty bands) and 4.6 min (92 empty bands) on 16 vCPUs (AMD EPYC).", "Together these used 1.8 vCPU-hours."]}}